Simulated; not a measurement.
{"step": "SiIOH* → SiOH* + I*", "face": "Mo₃Si(110)", "about": "Part of a network of reactions for the thermal atomic layer deposition of Mo3Si on itself. The slab was cut from the crystal at rev-vdW-DF2's lattice (a = 4.891 Å), and is 6.7 Å thick, with its lowest 44% of atoms held and Si outermost. In rev-vdW-DF2 it had the lowest surface energy of 15 endings of 5 low-index faces that aren't polar, each in its smallest cell, at chemical potentials midway between those of the film's equilibria with its two neighbouring solids. In rev-vdW-DF2's tests of this slab with Cl, CO and an adatom, a finer k-mesh than the energies' moved an energy of adsorption by up to 0.008 eV (0.5%), a wider cell (where the site was the same) by 0.005 eV (0.3%), and more held layers by 0.05 eV (3.1%), where the percentages are of those energies' mean size.", "method": "Plane-wave PAW DFT in our DFT code. rev-vdW-DF2 made the structures and vibrations, from starts that learned potentials proposed, and r²SCAN+rVV10, optB88-vdW and RPBE are single points on those structures. optB88-vdW is close kin to rev-vdW-DF2, so their agreement shows little, and RPBE has no dispersion, so it binds large fragments too weakly. A star marks what is adsorbed. Each fragment is alone in its cell on a clean face, where a film that grows is crowded and rough. Energies are electronic, with no zero-point energy unless they say so. The slab is Mo48Si24, with its lowest 32 atoms held, in a cell of 1.35 nm² by 22.5 Å, with a dipole correction. Its k-mesh is 2×2 shifted for structures and 3×3 shifted for energies, which are extrapolated from a Gaussian smearing of 0.2 eV. Each energy had a search for lower electronic states. rev-vdW-DF2's also tested for a magnet, and the other methods have spin only where it found one. Wavenumbers are with the slab held still, so by the reduced mass the stretch of a bond to one of its atoms is too low, by up to about half where that atom is much the lighter. Reactants and products are each at their lowest found, and apart, from runs that aren't among those timed here. Atoms count as bonded within 1.22 times the sum of their covalent radii plus 0.1 Å, and hollows of different stacking aren't told apart.", "search": "The learned potential PET-MAD began 18 scans and 40 guesses with the bonds half made, and refined the lowest, which it also tried at 24 other places. Another learned potential climbed from 32 copies of the lowest tops. DFT tried 2 of the lowest paths, and a lower one may exist. Moves between sites and conformers are taken to be faster than the step. One calculator jumped between all these structures, which is the likely cause of any warning on its trajectory's energy.", "known_errors": ["Against 15 barriers of small molecules on Ru, Rh, Ir and NiAl, derived from measurements (three are those of functionals that match molecular beams, one of them RPBE), the mean absolute error was 0.41 eV (46% of the mean size) in rev-vdW-DF2, 0.50 (55%) in r²SCAN+rVV10, 0.35 (39%) in optB88-vdW and 0.16 (18%) in RPBE. On average rev-vdW-DF2 put the 7 from the gas 0.56 eV (77%) too low, the 5 splittings on the surface 0.29 eV (31%) too low and the 3 recombinations 0.28 eV (22%) too high. In rev-vdW-DF2, 29 differences between them of over 0.2 eV (0.87 on average) were 58% off, and 86% had the right sign. So rev-vdW-DF2 missed our pass mark (0.2 eV and 25%, with differences under 50% off and 85% right in sign). RPBE met it. Trends between faces are barely tested. No measured case had a halogen, a precursor or a large ligand, or was on Mo or a silicide.", "A random 162 steps were searched again on PET-MAD alone, about three times as hard and from another seed. In rev-vdW-DF2 its top was over 0.1 eV lower (about 14% of a typical barrier) in 24, and that much higher in 11. Only 10 of the lower ones were converged saddles that lead to the products, and those were at most 0.5 eV lower.", "As a test of the program alone, VASP made r²SCAN+rVV10 single points on the same structures for 1099 steps of smaller fragments without spin. Its barriers differed from our DFT code's by a mean 0.004 eV (0.6% of their mean size), and by at most 0.03."], "outcome": "The top is a saddle that was converged on DFT's forces, with a negative curvature along its mode. DFT relaxations from its two sides gave the structures before and after it. Those could stop at 0.05 eV/Å, so either may be a shelf and no true minimum.", "top_above_the_reactants_eV": {"rev-vdW-DF2": 0.14, "r²SCAN+rVV10": 0.17, "optB88-vdW": 0.15, "RPBE": 0.17, "range": "0.03 eV, 19% of their mean size (0.03 eV without RPBE)"}, "reaction_energy_eV": {"rev-vdW-DF2": -0.1, "r²SCAN+rVV10": -0.15, "optB88-vdW": -0.07, "RPBE": -0.13, "range": "0.08 eV, 71% of their mean size (0.08 eV without RPBE)", "signs": "agree"}, "rates": {"about": "By transition-state theory, at kT/h over the highest in free energy of the top and the two sides, with no tunnelling, diffusion or count of equivalent paths. Where two fragments meet, a constant is per site, and is to be multiplied by both coverages. The adsorbate's atoms vibrate harmonically on a rigid slab, with imaginary modes and those under 50 cm⁻¹ raised to that, which understates the entropy of what is loosely bound.", "°C": [200, 300, 400], "forward": {"rev-vdW-DF2_zero_point_change_to_the_top_eV": -0.02, "rev-vdW-DF2_prefactor_over_the_top_at_300_°C_per_s": "6.6e+12", "log10_rate_constant_per_s": {"rev-vdW-DF2": [11.5, 11.7, 11.9], "r²SCAN+rVV10": [11.2, 11.5, 11.7], "optB88-vdW": [11.4, 11.7, 11.9], "RPBE": [11.2, 11.5, 11.7], "range": [0.3, 0.2, 0.2], "range_without_RPBE": [0.3, 0.2, 0.2]}}, "backward": {"rev-vdW-DF2_zero_point_change_to_the_top_eV": -0.02, "rev-vdW-DF2_prefactor_over_the_top_at_300_°C_per_s": "6.9e+12", "log10_rate_constant_per_s": {"rev-vdW-DF2": [10.4, 10.9, 11.2], "r²SCAN+rVV10": [9.6, 10.2, 10.6], "optB88-vdW": [10.7, 11.1, 11.4], "RPBE": [9.9, 10.4, 10.8], "range": [1.1, 0.9, 0.8], "range_without_RPBE": [1.1, 0.9, 0.8]}}}, "in_rev-vdW-DF2": {"apart": {"SiIOH*": "Si to 1 Mo and 1 Si; I to 1 Mo", "I*": "I to 1 Mo and 1 Si", "SiOH*": "Si to 2 Mo and 2 Si"}, "along_the_path": {"before": {"eV_against_the_top_on_the_structures_mesh": -0.14, "parting_Si3–I4_Å": 2.67, "bonded": "Si to 1 Mo and 1 Si; I to 1 Mo"}, "top": {"eV_against_the_top_on_the_structures_mesh": 0.0, "parting_Si3–I4_Å": 3.1, "bonded": "Si to 2 Mo and 2 Si; I to 1 Mo"}, "after": {"eV_against_the_top_on_the_structures_mesh": -0.24, "parting_Si3–I4_Å": 3.65, "bonded": "Si to 2 Mo and 2 Si; I to 1 Mo and 1 Si"}}, "at_the_top": {"bonds_to_the_slab_Å": {"Si3–Mo(s)": [2.4, 2.96], "Si3–Si(s)": [2.43, 2.87], "I4–Mo(s)": [2.9]}, "own_bonds_Å": {"O1–H2": 0.97, "O1–Si3": 1.65, "Si3–I4": 3.1}, "bader_charge_e": -0.32, "bader_charges_e": {"O1": -1.38, "H2": 0.59, "Si3": 0.88, "I4": -0.4}, "work_function_eV": {"clean": 4.7, "with_it": 4.71}, "d_band_centre_of_the_bonded_atoms_when_clean_eV": -0.28, "largest_move_of_a_slab_atom_Å": 0.15, "wavenumbers_cm-1": "120i 37 43 90 99 131 170 219 263 757 893 3701", "structure_Å": "O1 0.00 0.00 3.01; H2 -0.46 -0.67 3.54; Si3 0.53 -0.45 1.51; I4 1.97 -3.05 2.39; Mo(s) -1.53 -0.23 -0.60; Mo(s) 1.67 0.05 -0.54; Si(s) -0.01 -2.25 -0.03; Si(s) -0.02 1.94 0.02; Mo(s) 2.41 -3.08 -0.47"}}, "run_times": ["a search for a fragment's poses with the learned potential PET-MAD (76 atoms): 499 s on 16 vCPUs (Intel Xeon).", "a search for a step's saddles with the learned potential PET-MAD (76 atoms): 1,608 s on 16 vCPUs (Intel Xeon).", "rev-vdW-DF2 search for a saddle and its ends in our DFT code, with the learned potential PET-MAD choosing the steps (76 atoms): 637 s on 16 vCPUs (AMD EPYC).", "rev-vdW-DF2 relaxation of a slab in our DFT code (72 atoms): 31 s on 16 vCPUs (AMD EPYC).", "rev-vdW-DF2 single point on a slab in our DFT code, with a search for lower electronic states, 3 runs (72 to 76 atoms): 19 to 266 s each on 16 vCPUs (AMD EPYC).", "r²SCAN+rVV10 single point on a slab in our DFT code, with a search for lower electronic states, 2 runs (72 to 76 atoms): 95 to 442 s each on 16 vCPUs (AMD EPYC, Intel Xeon).", "optB88-vdW single point on a slab in our DFT code, with a search for lower electronic states, 2 runs (72 to 76 atoms): 30 to 44 s each on 16 vCPUs (AMD EPYC).", "RPBE single point on a slab in our DFT code, with a search for lower electronic states, 2 runs (72 to 76 atoms): 39 to 41 s each on 16 vCPUs (AMD EPYC).", "searches for saddles and their ends with a learned potential, and not DFT (76 atoms): 24 s on one shared H100.", "rev-vdW-DF2 force constants of an adsorbate by finite differences in our DFT code (76 atoms): 307 s on 16 vCPUs (AMD EPYC)."]}